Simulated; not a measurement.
{"material": "P4₂/nmc Nb₄O₅(100) on P6/mmm ZrB₂(0001)", "family": "joints between two conductors", "design": {"substrate": "ZrB2", "film": "Nb4O5", "fit": 1}, "method": "One abrupt interface between two stoichiometric slabs in vacuum, at 0 K, with the film strained to the substrate. Indices are on the axes of each space group's standard setting. Each crystal was relaxed beforehand in r²SCAN+rVV10 in VASP. The learned potential PET-MAD ranked its faces and endings, and with D3 chose the arrangement, and but for magnetic metals and some other magnets set the film's thinning and inner displacements and each slab's far face, which DFT holds as they are. r²SCAN+rVV10 in our DFT code (PAW, 480 eV, dipole correction) relaxed up to 6 Å on each side of the interface, and the same atoms of each slab alone, for up to three pairs of endings. The values are those of the pair with the highest work of separation less the cost of its two cuts, which is the potential's less what the bare slabs gain in DFT.", "check_against_measurements": {"summary": "The works were compared with published values for 30 pairs. The 6 pairs of solid elements, whose values rest on estimated surface energies, were 0.27 J/m² off (root mean square), but the 24 of a metal on a carbide, nitride or boride, mostly measured as liquid drops and then raised by 28% (the median by which the solid metals' calculated surface energies exceed their liquids' measured surface tensions), were 1.3 J/m² too high on average, and their differences hardly beat predicting none (1.15 against 1.26 J/m²). The work functions of 41 faces, nearly all of elements, were 0.31 eV off, and 0.11 eV too low on average. Works between other compounds, and the distance, are unchecked. About a fifth of the library was added after this comparison: most of its magnets, ordered alloys and semimetals, every crystal of over 24 atoms, and those with Pr, Nd or a noble gas.", "properties": {"work of separation": {"bar": "missed, with an error in a change of 1.18 J/m², against a bar of 0.45 and 1.44 for predicting no change", "least_change_taken_as_resolved": "1.45 J/m²"}, "contact potential": {"bar": "missed, with an error in a change of 0.41 eV, against a bar of 0.30 and 0.82 for predicting no change", "least_change_taken_as_resolved": "0.45 eV"}}}, "warnings": ["Nothing tests how far the two crystals would react in time, or whether this interface could be grown. Other faces, endings or oxygen contents can give very different values."], "caution": "Some of these results are doubtful; see the notes after them.", "substrate": {"formula": "ZrB2", "space_group": "P6/mmm", "lattice_lengths_A": [3.165, 3.165, 3.547], "face": "(0001)", "cells_in_the_ending": 1, "outer_planes_before_relaxing": "B₂, Zr at 1.8 Å", "on_the_relaxed_bare_face": "each element's outermost atom lies at a depth of 0.0 Å for B and 1.6 Å for Zr", "bare_work_function_eV": 6.17}, "film": {"formula": "Nb4O5", "space_group": "P4_2/nmc", "lattice_lengths_A": [6.645, 6.645, 4.8], "face": "(100)", "cells_in_the_ending": 1, "outer_planes_before_relaxing": "Nb₂O, NbO₂ at 1.4 Å, NbO₂ at 1.9 Å", "on_the_relaxed_bare_face": "each element's outermost atom lies at a depth of 0.0 Å for O and 0.9 Å for Nb", "note": "The lattice lengths are the unstrained crystal's, and the bare levels the strained film's.", "bare_work_function_eV": 4.27}, "fit": "3 cells of Nb₄O₅(100) on 11 of ZrB₂(0001), with [011] along [5-4-10], in 95.4 Å² and 240 atoms; the film is strained by +2.6% and −2.9% in the plane and +0.3% along its normal", "values": {"work_of_separation_J_per_m2": 4.44, "shortest_distance_across_A": 2.13, "contact_potential_eV": -1.9}, "standard_errors": {}, "definitions": {"work_of_separation_J_per_m2": "The energy to part the interface into two relaxed slabs, with the film still strained.", "shortest_distance_across_A": "The shortest distance between an atom of the substrate and one of the film.", "contact_potential_eV": "The film's work function less the substrate's, on the bare faces that join."}, "search": ["the learned potential PET-MAD, with D3's dispersion, relaxed 48 placings of 6 pairs of endings, and has a work of separation of 4.11 J/m² for this one", "ZrB₂ ends, before relaxing and in one cell of its face, in B₂, Zr at 1.8 Å", "Nb₄O₅ ends, before relaxing and in one cell of its face, in Nb₂O, NbO₂ at 1.4 Å, NbO₂ at 1.9 Å"], "other_endings": ["in the same DFT with ZrB₂ ending in Zr, B₂ at 1.8 Å, which ranks 0.99 J/m² behind: contact potential −0.43 eV and work of separation 3.45 J/m², with a bare work function of 4.70 eV for ZrB₂ and O–Zr nearest across (its joined cell's furthest atom, of O, moved 1.58 Å; less sure, for a rearranged joined cell, a rearranged bare slab and the start of a reaction or of mixing)", "in the same DFT with ZrB₂ ending in Zr, B₂ at 1.8 Å and Nb₄O₅ ending in NbO₂, Nb₂O at 1.4 Å, NbO₂ at 2.8 Å, which ranks 1.21 J/m² behind: contact potential −0.61 eV and work of separation 3.37 J/m², with a bare work function of 4.70 eV for ZrB₂, a bare work function of 4.10 eV for Nb₄O₅ and O–Zr nearest across (its joined cell's furthest atom, of O, moved 1.37 Å; less sure, for a rearranged joined cell)"], "bonding": "shortest distance across 2.13 Å (Nb–B, the film's atom first); contacts within 1.17 times their covalent radii and 0.7 Å of both atoms' shortest: Nb–B 31.4 per nm² at 2.13–2.72 Å", "structure": {"cell_A": [[-1.582, 8.222, 0.0], [-11.076, -2.741, 0.0], [0.0, 0.0, 40.32]], "symbols": "Zr B B Zr B B Zr B B Zr B B Zr B B Zr B B Zr B B Zr B B Zr B B Zr B B Zr B B Zr B B Zr B B Zr B B Zr B B Zr B B Zr B B Zr B B Zr B B Zr B B Zr B B Zr B B Zr B B Zr B B Zr B B Zr B B Zr B B Zr B B Zr B B Zr B B Zr B B Zr B B Zr B B Zr B B Zr B B Zr B B Zr B B Zr B B Zr B B Zr B B Zr B B Zr B B Zr B B Zr B B Nb O O O O Nb Nb Nb O Nb O O O O Nb Nb Nb O Nb O O O O Nb Nb Nb O Nb O O O O Nb Nb Nb O Nb O O O O Nb Nb Nb O Nb O O O O Nb Nb Nb O Nb O O O O Nb Nb Nb O Nb O O O O Nb Nb Nb O Nb O O O O Nb Nb Nb O Nb O O O O Nb Nb Nb O Nb O O O O Nb Nb Nb O Nb O O O O Nb Nb Nb O", "substrate_atoms": 132, "positions_from_the_learned_potential_A": [[-9.5, 0.0, 7.12], [-9.5, 1.82, 8.83], [-7.91, 0.91, 8.83], [-9.5, -0.0, 10.64], [-9.49, 1.83, 12.39], [-7.91, 0.91, 12.39], [-9.49, 0.0, 14.17], [-9.49, 1.84, 15.94], [-7.91, 0.92, 15.93], [-9.47, 0.02, 17.68], [-9.52, 1.81, 19.51], [-7.92, 0.94, 19.56], [-11.08, 2.74, 7.12], [-11.08, 4.56, 8.83], [-9.5, 3.65, 8.83], [-11.08, 2.74, 10.64], [-11.08, 4.57, 12.39], [-9.49, 3.65, 12.39], [-11.08, 2.74, 14.17], [-11.07, 4.57, 15.94], [-9.49, 3.66, 15.94], [-11.07, 2.73, 17.71], [-11.12, 4.55, 19.53], [-9.49, 3.65, 19.39], [-6.33, 0.0, 7.12], [-6.33, 1.82, 8.83], [-4.75, 0.91, 8.83], [-6.33, -0.0, 10.64], [-6.33, 1.83, 12.39], [-4.75, 0.91, 12.39], [-6.33, 0.0, 14.17], [-6.33, 1.83, 15.93], [-4.75, 0.92, 15.93], [-6.34, 0.02, 17.69], [-6.3, 1.84, 19.52], [-4.7, 0.92, 19.42], [-7.91, 2.74, 7.12], [-7.91, 4.56, 8.83], [-6.33, 3.65, 8.83], [-7.91, 2.74, 10.64], [-7.91, 4.57, 12.39], [-6.33, 3.65, 12.39], [-7.91, 2.74, 14.17], [-7.92, 4.57, 15.94], [-6.33, 3.66, 15.94], [-7.9, 2.75, 17.72], [-7.92, 4.59, 19.53], [-6.32, 3.67, 19.67], [-9.5, 5.48, 7.12], [-7.91, -0.92, 8.83], [-7.91, 6.39, 8.83], [-9.5, 5.48, 10.64], [-7.91, -0.91, 12.39], [-7.91, 6.39, 12.39], [-9.49, 5.48, 14.17], [-7.91, -0.91, 15.93], [-7.91, 6.4, 15.94], [-9.51, 5.5, 17.71], [-7.91, -0.85, 19.52], [-7.92, 6.43, 19.5], [-3.17, 0.0, 7.12], [-3.17, 1.82, 8.83], [-1.58, 0.91, 8.83], [-3.17, -0.0, 10.64], [-3.16, 1.83, 12.39], [-1.58, 0.91, 12.39], [-3.16, 0.0, 14.17], [-3.17, 1.83, 15.92], [-1.58, 0.9, 15.92], [-3.16, 0.01, 17.66], [-3.14, 1.83, 19.37], [-1.58, 0.92, 19.42], [-4.75, 2.74, 7.12], [-4.75, 4.56, 8.83], [-3.17, 3.65, 8.83], [-4.75, 2.74, 10.64], [-4.75, 4.57, 12.39], [-3.16, 3.65, 12.39], [-4.75, 2.74, 14.17], [-4.75, 4.57, 15.94], [-3.17, 3.66, 15.92], [-4.76, 2.76, 17.71], [-4.66, 4.54, 19.68], [-3.12, 3.6, 19.28], [-6.33, 5.48, 7.12], [-4.75, -0.92, 8.83], [-4.75, 6.39, 8.83], [-6.33, 5.48, 10.64], [-4.75, -0.91, 12.39], [-4.75, 6.39, 12.39], [-6.33, 5.48, 14.17], [-4.75, -0.92, 15.93], [-4.75, 6.39, 15.93], [-6.34, 5.47, 17.71], [-4.74, -0.89, 19.36], [-4.76, 6.42, 19.29], [-0.0, 0.0, 7.12], [-11.08, -0.92, 8.83], [-9.5, -1.83, 8.83], [-1.58, 8.22, 10.64], [-11.08, -0.91, 12.39], [-9.49, -1.83, 12.39], [0.0, 0.0, 14.17], [-11.07, -0.93, 15.92], [-9.5, -1.83, 15.94], [-1.59, 8.18, 17.71], [-11.1, -0.91, 19.25], [-9.53, -1.81, 19.48], [-1.59, 2.74, 7.12], [-1.58, 4.56, 8.83], [-11.08, 0.91, 8.83], [-1.58, 2.74, 10.64], [-1.58, 4.57, 12.39], [-11.08, 0.91, 12.39], [-1.58, 2.74, 14.17], [-1.58, 4.57, 15.92], [-11.07, 0.92, 15.93], [-1.57, 2.73, 17.63], [-1.54, 4.52, 19.35], [-11.07, 0.87, 19.46], [-3.17, 5.48, 7.12], [-3.17, 7.31, 8.83], [-1.58, 6.39, 8.83], [-3.17, 5.48, 10.64], [-3.16, 7.31, 12.39], [-1.58, 6.39, 12.39], [-3.16, 5.48, 14.17], [-3.16, 7.3, 15.93], [-1.58, 6.39, 15.94], [-3.15, 5.48, 17.71], [-3.18, 7.33, 19.58], [-1.62, 6.32, 19.63], [-2.08, 7.13, 32.87], [-9.36, 6.17, 33.18], [-10.3, 0.39, 33.2], [-11.17, 4.45, 32.79], [-0.48, 0.91, 32.66], [-10.5, 2.41, 32.59], [-11.16, -0.33, 31.35], [-9.93, 5.16, 31.38], [-9.04, -0.9, 31.24], [-10.52, 2.43, 29.98], [-11.19, 4.46, 29.89], [-0.57, 0.98, 29.88], [-9.33, 6.04, 29.43], [-10.46, 0.4, 29.42], [-2.08, 7.18, 29.28], [-10.97, -1.06, 27.98], [-10.59, 5.29, 27.99], [-9.87, 3.2, 27.99], [-2.09, 7.16, 26.63], [-9.31, 6.03, 26.56], [-10.46, 0.42, 26.56], [-11.18, 4.45, 26.14], [-0.55, 0.97, 26.09], [-10.47, 2.44, 26.04], [-11.13, -0.31, 24.67], [-9.94, 5.2, 24.71], [-8.98, -0.77, 24.61], [-10.46, 2.49, 23.29], [-11.33, 4.42, 23.51], [-0.52, 0.92, 23.32], [-9.37, 6.03, 22.93], [-10.46, 0.44, 22.75], [-2.0, 7.15, 22.59], [-10.99, -1.05, 21.4], [-9.61, 5.49, 21.0], [-9.69, 3.64, 21.86], [-5.25, 3.48, 32.87], [-1.45, 5.25, 33.18], [-2.38, -0.52, 33.2], [-3.26, 3.53, 32.79], [-5.23, 5.47, 32.66], [-2.59, 1.5, 32.59], [-4.83, 6.98, 31.35], [-2.02, 4.25, 31.38], [-2.71, 6.41, 31.24], [-2.61, 1.51, 29.98], [-3.28, 3.55, 29.89], [-5.32, 5.55, 29.88], [-1.42, 5.12, 29.43], [-2.55, -0.51, 29.42], [-5.25, 3.52, 29.28], [-4.64, 6.25, 27.98], [-2.68, 4.38, 27.99], [-1.96, 2.29, 27.99], [-5.25, 3.5, 26.63], [-1.39, 5.12, 26.56], [-2.54, -0.5, 26.56], [-3.27, 3.57, 26.09], [-5.29, 5.55, 26.1], [-2.59, 1.54, 26.03], [-4.75, 7.0, 24.67], [-2.02, 4.32, 24.66], [-2.65, 6.48, 24.56], [-2.64, 1.51, 23.3], [-3.35, 3.55, 23.34], [-5.25, 5.44, 23.4], [-1.35, 5.13, 22.72], [-2.42, -0.5, 22.78], [-5.24, 3.54, 22.55], [-4.61, 6.29, 21.42], [-2.6, 4.27, 21.34], [-1.73, 2.53, 21.74], [-8.41, -0.18, 32.87], [-4.62, 1.6, 33.18], [-7.13, 4.04, 33.2], [-6.42, -0.12, 32.79], [-8.4, 1.82, 32.66], [-7.33, 6.06, 32.59], [-8.0, 3.33, 31.35], [-5.19, 0.59, 31.38], [-5.87, 2.75, 31.24], [-7.36, 6.08, 29.98], [-6.44, -0.11, 29.89], [-8.48, 1.89, 29.88], [-4.59, 1.47, 29.43], [-7.3, 4.05, 29.42], [-8.41, -0.13, 29.28], [-7.8, 2.59, 27.98], [-5.84, 0.72, 27.99], [-6.71, 6.85, 27.99], [-8.42, -0.15, 26.63], [-4.56, 1.47, 26.56], [-7.29, 4.07, 26.56], [-6.43, -0.07, 26.07], [-8.43, 1.88, 26.07], [-7.32, 6.11, 26.05], [-7.93, 3.33, 24.64], [-5.2, 0.73, 24.59], [-5.79, 2.85, 24.51], [-7.32, 6.08, 23.38], [-6.49, -0.13, 23.26], [-8.42, 1.87, 23.17], [-4.64, 1.53, 22.64], [-7.22, 4.07, 22.74], [-8.49, -0.18, 22.69], [-8.0, 2.77, 21.1], [-6.12, 0.07, 21.08], [-4.75, -1.17, 21.86]], "relaxed_positions_A": [[-9.5, 0.0, 7.12], [-9.5, 1.82, 8.83], [-7.91, 0.91, 8.83], [-9.5, -0.0, 10.64], [-9.49, 1.83, 12.39], [-7.91, 0.91, 12.39], [-9.49, 0.0, 14.17], [-9.49, 1.84, 15.93], [-7.91, 0.92, 15.93], [-9.48, 0.02, 17.66], [-9.52, 1.82, 19.49], [-7.95, 0.96, 19.52], [-11.08, 2.74, 7.12], [-11.08, 4.56, 8.83], [-9.5, 3.65, 8.83], [-11.08, 2.74, 10.64], [-11.08, 4.57, 12.39], [-9.49, 3.65, 12.39], [-11.08, 2.74, 14.17], [-11.07, 4.57, 15.93], [-9.49, 3.66, 15.93], [-11.07, 2.73, 17.7], [-11.09, 4.57, 19.45], [-9.51, 3.67, 19.36], [-6.33, 0.0, 7.12], [-6.33, 1.82, 8.83], [-4.75, 0.91, 8.83], [-6.33, -0.0, 10.64], [-6.33, 1.83, 12.39], [-4.75, 0.91, 12.39], [-6.33, 0.0, 14.17], [-6.33, 1.84, 15.93], [-4.75, 0.91, 15.94], [-6.32, 0.02, 17.72], [-6.33, 1.86, 19.51], [-4.73, 0.94, 19.44], [-7.91, 2.74, 7.12], [-7.91, 4.56, 8.83], [-6.33, 3.65, 8.83], [-7.91, 2.74, 10.64], [-7.91, 4.57, 12.39], [-6.33, 3.65, 12.39], [-7.91, 2.74, 14.17], [-7.91, 4.57, 15.94], [-6.33, 3.66, 15.94], [-7.9, 2.76, 17.72], [-7.93, 4.61, 19.53], [-6.32, 3.69, 19.69], [-9.5, 5.48, 7.12], [-7.91, -0.92, 8.83], [-7.91, 6.39, 8.83], [-9.5, 5.48, 10.64], [-7.91, -0.91, 12.39], [-7.91, 6.39, 12.39], [-9.49, 5.48, 14.17], [-7.91, -0.91, 15.93], [-7.91, 6.4, 15.94], [-9.5, 5.52, 17.69], [-7.93, -0.83, 19.47], [-7.93, 6.45, 19.53], [-3.17, 0.0, 7.12], [-3.17, 1.82, 8.83], [-1.58, 0.91, 8.83], [-3.17, -0.0, 10.64], [-3.16, 1.83, 12.39], [-1.58, 0.91, 12.39], [-3.16, 0.0, 14.17], [-3.17, 1.82, 15.93], [-1.58, 0.91, 15.93], [-3.17, -0.01, 17.7], [-3.15, 1.8, 19.4], [-1.58, 0.9, 19.48], [-4.75, 2.74, 7.12], [-4.75, 4.56, 8.83], [-3.17, 3.65, 8.83], [-4.75, 2.74, 10.64], [-4.75, 4.57, 12.39], [-3.16, 3.65, 12.39], [-4.75, 2.74, 14.17], [-4.75, 4.57, 15.95], [-3.17, 3.65, 15.93], [-4.77, 2.75, 17.72], [-4.72, 4.55, 19.69], [-3.18, 3.6, 19.38], [-6.33, 5.48, 7.12], [-4.75, -0.92, 8.83], [-4.75, 6.39, 8.83], [-6.33, 5.48, 10.64], [-4.75, -0.91, 12.39], [-4.75, 6.39, 12.39], [-6.33, 5.48, 14.17], [-4.75, -0.91, 15.94], [-4.75, 6.39, 15.93], [-6.34, 5.48, 17.72], [-4.74, -0.88, 19.45], [-4.73, 6.39, 19.31], [-0.0, 0.0, 7.12], [-11.08, -0.92, 8.83], [-9.5, -1.83, 8.83], [-1.58, 8.22, 10.64], [-11.08, -0.91, 12.39], [-9.49, -1.83, 12.39], [0.0, 0.0, 14.17], [-11.07, -0.92, 15.93], [-9.5, -1.83, 15.93], [-1.59, 8.19, 17.7], [-11.09, -0.91, 19.27], [-9.54, -1.8, 19.5], [-1.59, 2.74, 7.12], [-1.58, 4.56, 8.83], [-11.08, 0.91, 8.83], [-1.58, 2.74, 10.64], [-1.58, 4.57, 12.39], [-11.08, 0.91, 12.39], [-1.58, 2.74, 14.17], [-1.58, 4.56, 15.93], [-11.08, 0.91, 15.93], [-1.59, 2.72, 17.67], [-1.53, 4.54, 19.36], [-11.06, 0.88, 19.44], [-3.17, 5.48, 7.12], [-3.17, 7.31, 8.83], [-1.58, 6.39, 8.83], [-3.17, 5.48, 10.64], [-3.16, 7.31, 12.39], [-1.58, 6.39, 12.39], [-3.16, 5.48, 14.17], [-3.17, 7.3, 15.94], [-1.58, 6.39, 15.94], [-3.15, 5.46, 17.71], [-3.13, 7.29, 19.61], [-1.57, 6.34, 19.55], [-2.24, 7.33, 32.86], [-9.52, 6.37, 33.17], [-10.45, 0.59, 33.19], [-11.32, 4.65, 32.78], [-0.64, 1.11, 32.65], [-10.65, 2.61, 32.58], [-11.31, -0.12, 31.34], [-10.08, 5.36, 31.37], [-9.19, -0.7, 31.23], [-10.67, 2.63, 29.97], [-11.34, 4.67, 29.89], [-0.72, 1.18, 29.87], [-9.49, 6.24, 29.42], [-10.62, 0.6, 29.41], [-2.23, 7.38, 29.27], [-11.12, -0.86, 27.98], [-10.74, 5.5, 27.98], [-10.03, 3.41, 27.98], [-2.24, 7.36, 26.62], [-9.46, 6.24, 26.55], [-10.61, 0.62, 26.56], [-11.35, 4.66, 26.12], [-0.71, 1.18, 26.07], [-10.63, 2.65, 26.03], [-11.31, -0.09, 24.67], [-10.08, 5.36, 24.7], [-9.14, -0.61, 24.58], [-10.6, 2.69, 23.26], [-11.45, 4.65, 23.39], [-0.66, 1.15, 23.28], [-9.54, 6.16, 22.9], [-10.59, 0.66, 22.74], [-2.16, 7.33, 22.63], [-11.2, -0.82, 21.41], [-9.61, 5.55, 20.97], [-9.77, 3.73, 21.84], [-5.4, 3.68, 32.86], [-1.6, 5.46, 33.17], [-2.54, -0.32, 33.19], [-3.41, 3.74, 32.78], [-5.38, 5.68, 32.65], [-2.74, 1.7, 32.58], [-4.98, 7.19, 31.34], [-2.17, 4.45, 31.37], [-2.86, 6.61, 31.23], [-2.76, 1.72, 29.97], [-3.43, 3.75, 29.89], [-5.47, 5.75, 29.87], [-1.58, 5.33, 29.42], [-2.71, -0.31, 29.41], [-5.4, 3.73, 29.27], [-4.79, 6.45, 27.98], [-2.83, 4.58, 27.98], [-2.12, 2.49, 27.98], [-5.41, 3.71, 26.62], [-1.55, 5.32, 26.55], [-2.7, -0.29, 26.56], [-3.44, 3.77, 26.07], [-5.44, 5.75, 26.06], [-2.73, 1.75, 26.0], [-4.91, 7.22, 24.65], [-2.18, 4.5, 24.65], [-2.79, 6.71, 24.54], [-2.76, 1.78, 23.2], [-3.52, 3.8, 23.21], [-5.4, 5.6, 23.31], [-1.49, 5.3, 22.79], [-2.56, -0.27, 22.72], [-5.44, 3.63, 22.56], [-4.86, 6.54, 21.43], [-2.69, 4.76, 21.24], [-1.86, 2.85, 21.72], [-8.57, 0.03, 32.86], [-4.77, 1.81, 33.17], [-7.28, 4.25, 33.19], [-6.57, 0.08, 32.78], [-8.55, 2.03, 32.65], [-7.49, 6.27, 32.58], [-8.15, 3.53, 31.34], [-5.34, 0.8, 31.37], [-6.03, 2.96, 31.23], [-7.51, 6.29, 29.97], [-6.59, 0.1, 29.89], [-8.63, 2.1, 29.87], [-4.74, 1.67, 29.42], [-7.45, 4.26, 29.41], [-8.56, 0.07, 29.27], [-7.96, 2.8, 27.98], [-6.0, 0.93, 27.98], [-6.86, 7.06, 27.98], [-8.57, 0.05, 26.62], [-4.71, 1.67, 26.55], [-7.44, 4.28, 26.56], [-6.6, 0.12, 26.05], [-8.6, 2.07, 26.08], [-7.46, 6.31, 26.0], [-8.11, 3.51, 24.65], [-5.33, 0.88, 24.59], [-5.94, 3.04, 24.5], [-7.52, 6.21, 23.32], [-6.67, 0.08, 23.25], [-8.55, 2.02, 23.17], [-4.77, 1.71, 22.63], [-7.4, 4.22, 22.71], [-8.64, 0.01, 22.74], [-8.04, 2.81, 21.1], [-6.24, 0.15, 21.09], [-4.86, -0.85, 22.11]], "largest_force_eV_per_A": 0.07}, "notes_on_the_results": {"warnings": ["Alone, the slab of Nb₄O₅ has rearranged, moving an atom of Nb by 2.7 Å. Its bare levels are that slab's, and the work is measured against it."]}, "run_times": ["structure search with the learned potential PET-MAD and D3 (240 atoms): 533 s on 16 vCPUs (Intel Xeon).", "r²SCAN+rVV10 relaxation of a slab in our DFT code, 8 runs (108 to 240 atoms): 114 to 3,379 s each on 16 vCPUs (AMD EPYC, Intel Xeon).", "r²SCAN+rVV10 single point of a slab in our DFT code, 3 runs (240 atoms): 224 to 491 s each on 60 vCPUs (AMD EPYC, Intel Xeon).", "r²SCAN+rVV10 single point of a slab in our DFT code, 4 runs (108 to 132 atoms): 115 to 448 s each on 16 vCPUs (Intel Xeon)."]}